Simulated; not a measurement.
{"formula": "Ga4AsP3", "space_group": "P-43m", "property": "second-order optical susceptibility", "method": {"name": "r²SCAN perturbation theory to third order, for the electrons at low frequency with the ions held", "program": "The DFT code, with our own scripts for the figures over directions", "known_error": "In our tests on 17 crystals with gaps over 1.5 eV in r²SCAN, a main entry was typically 15% from the one measured with infrared light and at worst 3 times it, in NaNO₂, and small entries were far rougher."}, "notes": ["The response has local fields but no excitons, and keeps r²SCAN's own gap, which is about 1.6 eV on its k-mesh, though a mesh can miss the band edges.", "d is half of χ⁽²⁾, in Voigt's notation with x, y and z along a, b and c. Symmetry, and Kleinman's at low frequency, gives the entries that aren't listed, and all change sign in the inverted crystal.", "A powder's d is Kurtz and Perry's root mean square over orientations, which ignores phase matching. The largest d is a size, without its sign.", "A direction in square brackets is a lattice vector's.", "The remaining notes are on the crystal's structure and ground state.", "The gap in r²SCAN is typically 20 to 30% too narrow, by our tests."], "values": {"powder_d_pm_per_V": 43.9, "largest_d_with_pump_and_harmonic_polarised_alike_pm_per_V": 60.0, "light_polarised_for_that_d": "along [111]", "d_pm_per_V": {"d14": -51.9}, "refractive_index": 3.134, "miller_ratio_pm_per_V": 0.064}, "structure": {"cell": {"a": 5.505}, "sites": [["Ga", "4e", 0.2542, 0.2542, 0.2542], ["As", "1a", 0, 0, 0], ["P", "3c", 0, 0.5, 0.5]], "relaxed_in": "r²SCAN", "starting_structure": "an ordered model of a disordered alloy, made by putting other elements into a structure from the Materials Project or the Crystallography Open Database and relaxing it with the learned potential PET-OMat"}, "ground_state": {"method": "r²SCAN", "program": "dft", "energy_above_hull_meV_per_atom": 6, "magnetic_order": "none"}, "notes_on_the_results": {"notes": ["Miller's ratio is the powder's d over the cube of the mean linear susceptibility. The run bounds its own numerical error at 0.18 pm/V in an entry of d."]}, "run_times": {"this_property": ["r²SCAN DFPT Raman tensors and χ⁽²⁾ with their ground state (8 atoms, 4×4×4 k-mesh, 7×7×7 k-mesh for the density and further k-points of its own for the field's response): 61 s on 16 vCPUs (AMD EPYC)."]}}